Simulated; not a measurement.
{"formula": "YSc5N6", "space_group": "C2/m", "property": "self-trapping of a carrier as a small polaron", "of": {"carrier": "hole"}, "method": {"name": "r²SCAN supercell at one k-point, searched from several distortions in PBEsol, with the carrier's self-interaction avoided by taking its energy from an orbital of the distorted, neutral cell and its forces from a run with a twentieth of it", "program": "VASP 6.6.1, with our DFT code for the permittivities", "known_error": "In 34 cases in oxides and halides, of which only three were free holes, it agreed with measurement on whether a carrier traps itself."}, "notes": ["A starting distortion around a single atom was calculated for N, and for no other element.", "Only a few of the crystal's bonds and sites were distorted, so a trap elsewhere isn't ruled out."], "caution": "The crystal's structure or ground state is in some doubt; see the notes after the results.", "structure": {"cell": {"a": 5.6, "b": 9.701, "c": 5.595, "beta": 109.46}, "sites": [["Y", "2a", 0, 0, 0], ["Sc", "2d", 0, 0.5, 0.5], ["Sc", "4g", 0, 0.3337, 0], ["Sc", "4h", 0, 0.1689, 0.5], ["N", "4i", 0.2582, 0, 0.7446], ["N", "8j", 0.2434, 0.3284, 0.7453]], "relaxed_in": "r²SCAN", "starting_structure": "a calculated one from the Alexandria database"}, "values": {"trapping_energy_eV": 0.0}, "ground_state": {"method": "r²SCAN", "program": "our DFT code", "energy_above_hull_meV_per_atom": 39, "magnetic_order": "none"}, "notes_on_the_results": {"notes": ["The supercell has 72 atoms, and its images lie 9.7 Å apart. In that cell, at one mean-value k-point, away from Γ, VASP relaxed two starting distortions with PBEsol, in which none bound the hole, and then the likeliest of them with r²SCAN. In r²SCAN, at that k-point, the undistorted cell's highest filled orbital is 76% on N, 17% on Sc and 7% on Y, counting only what lies within spheres about the atoms.", "No self-trapped hole was found. From the likeliest starting structure it spread too far to count as localised in both functionals, even when the forces that it exerts on the atoms were artificially increased. So the trapping energy is given as 0. A large polaron, wider than the cell, isn't ruled out.", "The remaining notes are on the crystal's structure and ground state.", "In r²SCAN, a gap as narrow as this crystal's is often half the real one, or less."]}, "run_times": {"this_property": ["Our DFT code, r²SCAN single point (12 atoms, 4×4×4 k-mesh): 7 s on 4 vCPUs (Intel Xeon 6975P-C).", "Our DFT code, r²SCAN DFPT Γ-point phonons, permittivity and Born charges with their ground state (12 atoms, 180 k-points, 8×8×8 k-mesh for the density and further k-points of its own for the field's response): 1.9 min on 16 vCPUs (AMD EPYC).", "pydefect, finite-size charge corrections: 2 s on 4 vCPUs (AMD EPYC)."]}}